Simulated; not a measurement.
{"material": "amorphous SiO₂/largely crystalline HfO₂ with an oxide layer of Ho", "family": "dipole layers between amorphous silica and largely crystalline hafnia", "design": {"dopant": "Ho", "codopant": null, "share": 50}, "added_cations_1e14_per_cm2": {"Ho": 7.26}, "method": "Learned potentials made this structure. NEP89 quenched the two films, and PET-MAD relaxed them, and then, with every mass set to 25 u, melted the middle of the stack at 5000 K, held it at 3200 K for 4.5 ps, cooled it to 1400 K in 9 ps and then to 100 K, and relaxed it. r²SCAN in our DFT code at 500 eV (PAW, Γ point, dipole correction) then relaxed it for up to 12 steps, towards 0.12 eV/Å. Atoms tagged 0 stayed where the potentials put them, and those tagged 2 moved as one body. The undoped stacks' and crystalline oxides' values were calculated beforehand in our DFT code, with the same PAW files. A threshold shift is the vacuum step of a blank, which is the same stack with a layer of HfO₂, less this stack's. The learned potential is poor for open 4f shells, so it melted Y in place of Ho, and only the DFT relaxation tells the two apart. There Ho is trivalent, with its 4f electrons held in the core, so their levels are left out of the gap.", "check_against_measurements": "This method missed its check: for six elements, differences between mean shifts were 0.32 V off, where 0.25 was allowed and predicting no change gives 0.44. That supports a large change's direction, and not its size. The other quantities are unchecked. No measured shift was compared for Ho.", "limits": "There is no silicon channel, gate metal or fixed charge, and the layer was put at the interface by hand. The potentials have no explicit long-range electrostatics. PET-MAD's energies favour large dipoles more than r²SCAN's do, so it probably exaggerates differences between layers. The slab's free faces can set its gap. The melt's height is fixed by an assumed volume for each oxide, which the added thickness mostly repeats.", "note": "This is one small glass. Its step scatters from glass to glass by 0.6 to 1.2 V, depending on the layer, so only the mean of many is a prediction. A state's shares are as our DFT code divides it among the atoms, and another division would give other shares.", "caution": "Some of these results are doubtful; see the notes after them.", "zero_of_the_shifts": "The blank only adds HfO₂ to HfO₂, which should shift nothing, yet its vacuum step lies 0.26 ± 0.05 V from that of the stack with no layer, for an unknown cause. So the zero of these shifts is unsure by about that much, and those from the blank were mostly more negative than the measured ones.", "threshold_shift_of_all_cells_V": {"mean": -0.288, "standard_error": 0.065, "cells": 128, "mean_from_the_stack_with_no_layer": -0.023}, "r2SCAN": {"vacuum_step_hafnia_less_silica_eV": -2.032, "slab_gap_eV": 3.363, "highest_filled_state_shares": {"O": 0.95, "Si": 0.04, "Hf": 0.0, "Ho": 0.01}, "lowest_empty_state_shares": {"O": 0.39, "Si": 0.0, "Hf": 0.6, "Ho": 0.01}, "threshold_shift_V": 0.105, "largest_force_left_eV_per_angstrom": 0.107, "dopants": {"Ho": {"effective_coordination_number": 5.15, "oxygen_bond_angstrom": 2.255, "share_of_its_oxygens_on_Si": 0.38, "share_of_its_oxygens_on_Hf": 0.76}}, "Si_O_Si_bridges": 39, "oxygens_on_one_Si": 18, "O_O_bonds": 0}, "structure_from_the_learned_potentials": {"cell_angstrom": [10.5, 10.5, 29.0], "elements": "O O O O Si O O Si Si Si O O Si O O O O Si Si O O O O O Si Si O Si O O O O O Si Si Si O Si Si Si Si O O O O O O Si O O O O O O O O O O Si Si Si O O Si O O Si O O O Si O O O O O Hf O O Hf O O O O Hf O O O O O O O Hf O Hf O Hf O O Hf O O Hf Hf Hf Hf O Hf Hf O O Hf O O Hf O O O O O O Hf Hf O Hf O O O O O Hf Hf Hf O O Hf O Hf O O Hf O O O O Ho O Ho Ho Ho O O O Ho O Ho Ho O O O O O Ho O", "tags": "10110100000110001001000101100101011111111000110110010101111011101001000121111222212212211111221112221112111221121212212121112112121222221221122211111111111111111111", "positions_angstrom": [[0.83, 5.772, 10.782], [8.428, 9.501, 7.433], [1.191, 2.604, 9.688], [0.429, 4.315, 19.277], [6.46, 1.243, 5.957], [2.734, 4.377, 15.469], [7.334, 5.438, 5.674], [0.918, 10.482, 6.471], [5.293, 10.36, 8.202], [8.407, 6.592, 6.132], [3.147, 2.494, 6.04], [6.351, 5.989, 14.128], [6.732, 7.677, 11.174], [2.041, 4.934, 6.01], [6.105, 4.55, 7.924], [6.341, 0.931, 7.549], [5.25, 0.074, 9.784], [0.314, 2.493, 8.284], [7.405, 8.448, 8.129], [2.206, 10.014, 10.094], [0.814, 1.424, 7.194], [8.409, 8.034, 5.302], [5.873, 8.886, 7.74], [4.761, 5.197, 10.129], [0.693, 5.272, 6.878], [7.772, 9.428, 13.656], [9.298, 9.907, 13.589], [3.574, 0.929, 6.085], [9.287, 2.164, 8.677], [5.356, 2.711, 9.618], [3.861, 0.274, 7.561], [6.723, 0.111, 14.204], [2.281, 0.068, 5.573], [0.872, 9.582, 9.352], [3.464, 8.656, 14.862], [7.056, 5.176, 12.883], [3.114, 5.728, 12.057], [1.303, 6.773, 9.598], [9.153, 1.301, 10.058], [9.385, 4.389, 18.803], [0.915, 2.43, 11.311], [7.872, 6.982, 7.624], [10.147, 10.115, 5.523], [5.003, 0.852, 5.287], [7.182, 8.746, 12.312], [0.409, 8.083, 9.784], [0.218, 3.897, 7.543], [5.998, 1.433, 10.357], [1.035, 3.782, 12.301], [9.927, 5.966, 6.107], [1.153, 6.205, 8.106], [5.088, 7.559, 11.132], [7.592, 0.254, 5.297], [0.977, 6.056, 13.574], [3.555, 4.084, 8.051], [7.578, 1.17, 10.314], [2.892, 7.065, 9.817], [5.477, 1.276, 11.847], [1.496, 5.394, 12.219], [6.264, 4.364, 6.292], [3.967, 6.416, 10.829], [10.054, 10.491, 9.806], [7.227, 6.183, 11.592], [4.898, 4.13, 8.964], [9.775, 2.115, 11.372], [6.743, 2.852, 5.842], [3.355, 4.049, 6.425], [8.567, 4.916, 13.487], [0.94, 9.397, 7.675], [4.732, 4.597, 5.737], [8.635, 9.6, 5.824], [7.344, 8.258, 9.766], [4.497, 9.58, 21.898], [7.665, 8.469, 15.017], [5.222, 3.373, 15.281], [5.744, 7.963, 19.8], [9.726, 1.154, 17.57], [7.266, 0.834, 23.657], [1.968, 9.578, 21.691], [0.726, 2.58, 23.28], [7.265, 7.836, 23.669], [10.215, 7.422, 16.118], [7.265, 4.329, 23.664], [4.822, 4.334, 23.706], [5.9, 2.083, 13.653], [4.822, 7.828, 23.708], [4.501, 2.582, 21.892], [8.992, 5.829, 18.16], [5.654, 9.728, 18.103], [8.26, 4.276, 20.038], [3.021, 4.442, 20.025], [4.017, 1.486, 13.814], [5.97, 2.581, 23.286], [9.744, 9.58, 21.9], [4.354, 8.132, 18.289], [7.742, 0.868, 17.152], [7.292, 2.266, 19.68], [4.823, 0.833, 23.708], [7.216, 6.089, 21.708], [5.969, 9.58, 23.289], [2.244, 9.646, 15.314], [8.395, 7.879, 19.991], [6.76, 2.883, 16.53], [0.72, 6.081, 23.282], [2.032, 2.719, 19.524], [4.507, 0.959, 18.446], [0.526, 7.723, 19.473], [3.382, 7.83, 22.177], [5.965, 6.081, 23.289], [8.816, 3.038, 18.04], [8.517, 0.679, 19.915], [8.629, 7.832, 22.191], [5.934, 0.798, 19.955], [7.215, 9.582, 21.704], [9.608, 7.839, 18.073], [4.499, 6.083, 21.889], [10.078, 4.334, 23.711], [5.893, 2.876, 18.442], [2.019, 7.834, 23.655], [3.124, 1.037, 20.085], [9.745, 6.084, 21.896], [1.85, 6.124, 19.501], [6.526, 9.825, 16.208], [3.168, 9.843, 18.128], [3.385, 4.332, 22.174], [5.119, 6.386, 17.745], [1.958, 6.189, 17.576], [1.972, 2.583, 21.691], [10.36, 9.72, 17.64], [2.019, 4.328, 23.648], [7.095, 9.485, 19.579], [3.387, 0.831, 22.175], [8.633, 4.333, 22.189], [10.078, 0.832, 23.709], [9.748, 2.584, 21.897], [0.724, 9.578, 23.281], [3.127, 7.688, 19.886], [8.636, 0.832, 22.186], [2.018, 0.829, 23.645], [7.762, 8.618, 17.674], [1.389, 5.819, 15.598], [1.969, 6.087, 21.696], [10.076, 7.829, 23.713], [7.221, 2.586, 21.702], [1.752, 1.366, 12.113], [4.796, 5.573, 15.646], [10.492, 1.376, 15.785], [1.516, 9.786, 19.467], [0.156, 9.564, 15.25], [6.837, 6.186, 19.285], [0.584, 1.395, 19.055], [3.069, 7.077, 15.172], [5.228, 1.126, 16.46], [3.262, 2.25, 15.596], [7.726, 2.511, 14.797], [8.387, 6.082, 15.383], [9.709, 3.134, 14.148], [4.781, 8.739, 15.928], [6.339, 3.76, 12.587], [10.199, 4.612, 15.629], [3.072, 2.353, 17.857], [7.028, 4.856, 16.617], [3.441, 0.051, 11.902], [3.775, 8.979, 13.33]]}, "structure_after_r2SCAN": {"cell_angstrom": [10.5, 10.5, 29.0], "elements": "O O O O Si O O Si Si Si O O Si O O O O Si Si O O O O O Si Si O Si O O O O O Si Si Si O Si Si Si Si O O O O O O Si O O O O O O O O O O Si Si Si O O Si O O Si O O O Si O O O O O Hf O O Hf O O O O Hf O O O O O O O Hf O Hf O Hf O O Hf O O Hf Hf Hf Hf O Hf Hf O O Hf O O Hf O O O O O O Hf Hf O Hf O O O O O Hf Hf Hf O O Hf O Hf O O Hf O O O O Ho O Ho Ho Ho O O O Ho O Ho Ho O O O O O Ho O", "tags": "10110100000110001001000101100101011111111000110110010101111011101001000121111222212212211111221112221112111221121212212121112112121222221221122211111111111111111111", "positions_angstrom": [[0.787, 5.761, 10.731], [8.428, 9.501, 7.433], [1.169, 2.627, 9.706], [0.226, 4.645, 18.912], [6.46, 1.243, 5.957], [2.612, 4.648, 15.408], [7.334, 5.438, 5.674], [0.918, 10.482, 6.471], [5.293, 10.36, 8.202], [8.407, 6.592, 6.132], [3.147, 2.494, 6.04], [6.271, 6.141, 13.936], [6.684, 7.738, 11.111], [2.041, 4.934, 6.01], [6.105, 4.55, 7.924], [6.341, 0.931, 7.549], [5.227, 0.074, 9.78], [0.314, 2.493, 8.284], [7.405, 8.448, 8.129], [2.199, 10.084, 10.04], [0.814, 1.424, 7.194], [8.409, 8.034, 5.302], [5.873, 8.886, 7.74], [4.722, 5.173, 10.144], [0.693, 5.272, 6.878], [7.648, 9.55, 13.55], [9.17, 10.018, 13.458], [3.574, 0.929, 6.085], [9.287, 2.164, 8.677], [5.346, 2.7, 9.582], [3.861, 0.274, 7.561], [6.628, 0.268, 14.08], [2.281, 0.068, 5.573], [0.862, 9.602, 9.34], [3.348, 8.801, 14.592], [7.017, 5.288, 12.752], [3.063, 5.74, 12.039], [1.282, 6.789, 9.58], [9.139, 1.3, 10.042], [9.154, 4.68, 18.502], [0.836, 2.46, 11.318], [7.872, 6.982, 7.624], [10.147, 10.115, 5.523], [5.003, 0.852, 5.287], [7.056, 8.831, 12.243], [0.413, 8.108, 9.799], [0.218, 3.897, 7.543], [6.008, 1.429, 10.303], [0.98, 3.817, 12.316], [9.927, 5.966, 6.107], [1.153, 6.205, 8.106], [5.056, 7.553, 11.081], [7.592, 0.254, 5.297], [0.864, 6.144, 13.474], [3.555, 4.084, 8.051], [7.57, 1.123, 10.272], [2.867, 7.072, 9.801], [5.489, 1.318, 11.79], [1.442, 5.426, 12.17], [6.264, 4.364, 6.292], [3.934, 6.416, 10.807], [10.047, 10.497, 9.813], [7.253, 6.26, 11.46], [4.898, 4.13, 8.964], [9.703, 2.164, 11.346], [6.743, 2.852, 5.842], [3.355, 4.049, 6.425], [8.506, 5.069, 13.417], [0.94, 9.397, 7.675], [4.732, 4.597, 5.737], [8.635, 9.6, 5.824], [7.351, 8.327, 9.75], [4.242, 9.861, 21.637], [7.506, 8.612, 14.911], [5.068, 3.623, 15.073], [5.48, 8.21, 19.563], [9.483, 1.395, 17.395], [7.011, 1.115, 23.397], [1.713, 9.859, 21.431], [0.471, 2.861, 23.019], [7.011, 8.117, 23.409], [10.101, 7.67, 15.97], [7.011, 4.61, 23.403], [4.568, 4.615, 23.446], [5.812, 2.236, 13.52], [4.567, 8.109, 23.448], [4.246, 2.863, 21.632], [8.739, 6.124, 17.878], [5.35, 9.936, 17.874], [8.065, 4.561, 19.766], [2.773, 4.708, 19.767], [3.906, 1.722, 13.608], [5.716, 2.862, 23.026], [9.489, 9.861, 21.64], [4.045, 8.299, 18.019], [7.484, 1.099, 17.068], [7.045, 2.53, 19.422], [4.569, 1.114, 23.448], [6.962, 6.37, 21.448], [5.714, 9.861, 23.029], [2.07, 9.708, 15.018], [8.153, 8.154, 19.754], [6.579, 3.134, 16.348], [0.466, 6.362, 23.022], [1.806, 2.976, 19.252], [4.251, 1.171, 18.184], [0.294, 7.956, 19.225], [3.128, 8.111, 21.917], [5.71, 6.362, 23.029], [8.597, 3.308, 17.772], [8.28, 0.957, 19.698], [8.375, 8.113, 21.93], [5.687, 1.061, 19.689], [6.961, 9.863, 21.444], [9.365, 8.128, 17.867], [4.245, 6.364, 21.629], [9.823, 4.615, 23.45], [5.644, 3.163, 18.213], [1.764, 8.115, 23.395], [2.881, 1.294, 19.827], [9.491, 6.365, 21.636], [1.65, 6.413, 19.264], [6.316, 10.016, 16.036], [2.893, 10.076, 17.87], [3.131, 4.613, 21.914], [5.025, 6.648, 17.498], [2.127, 6.758, 17.394], [1.718, 2.864, 21.431], [10.147, 9.98, 17.449], [1.764, 4.609, 23.388], [6.799, 9.747, 19.335], [3.133, 1.112, 21.914], [8.379, 4.614, 21.929], [9.824, 1.113, 23.448], [9.494, 2.865, 21.636], [0.469, 9.859, 23.021], [2.882, 7.99, 19.71], [8.381, 1.113, 21.926], [1.764, 1.11, 23.385], [7.511, 8.889, 17.486], [1.305, 6.11, 15.464], [1.715, 6.368, 21.435], [9.822, 8.11, 23.453], [6.966, 2.868, 21.442], [1.623, 1.368, 12.126], [4.706, 5.803, 15.438], [10.3, 1.6, 15.625], [1.294, 10.042, 19.226], [0.018, 9.816, 15.098], [6.638, 6.493, 19.045], [0.345, 1.656, 18.853], [3.006, 7.213, 14.837], [5.03, 1.365, 16.225], [3.148, 2.552, 15.361], [7.629, 2.695, 14.688], [8.275, 6.29, 15.245], [9.636, 3.356, 14.118], [4.589, 8.924, 15.724], [6.321, 3.87, 12.441], [10.116, 4.866, 15.583], [2.82, 2.566, 17.59], [6.867, 5.089, 16.395], [3.4, 0.227, 11.763], [3.771, 9.158, 13.108]]}, "notes_on_the_results": {"known_limit": "Where our DFT code holds a lanthanide's 4f shell in the core, it uses pslibrary's PAW files with an added f projector. That projector was set by agreement with VASP, so a repeat in VASP isn't wholly independent. "}, "run_times": ["melt and quench of 2 cells with the learned potential PET-MAD, 64 runs (164 atoms): 2,412 to 5,199 s each on 4 vCPUs (AMD EPYC, Intel Xeon).", "r²SCAN relaxation in our DFT code, 128 runs (164 atoms): 117 to 1,041 s each on 16 vCPUs (AMD EPYC, Intel Xeon).", "HSE06 single point in our DFT code, 4 runs (164 atoms): 493 to 879 s each on 16 vCPUs (AMD EPYC, Intel Xeon)."]}